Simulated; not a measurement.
{"formula": "ZrNi2Si2", "space_group": "I4/mmm", "property": "vacancy", "of": {"defect": "Ni vacancy", "charge": 0}, "method": {"name": "r²SCAN supercell, relaxed in a fixed cell", "program": "dft", "known_error": "In 25 pure metals the vacancy's energy was 0.3 eV from the measured one on average and up to 1.1 eV off; no alloy or metallic compound was checked, and of magnetic compounds only two oxides, whose O vacancies were 0.3 and 0.9 eV too high."}, "notes": ["It is in a supercell of 60 atoms that repeats every 9.6 Å.", "In the compound the chemical potential of Ni is at most its element's, and wherever it is lower, the vacancy costs less by as much."], "structure": {"cell": {"a": 3.752, "c": 9.636}, "sites": [["Zr", "2a", 0, 0, 0], ["Ni", "4d", 0, 0.5, 0.25], ["Si", "4e", 0, 0, 0.3792]], "relaxed_in": "r²SCAN", "starting_structure": "a measured one from the Crystallography Open Database"}, "values": {"formation_energy_with_its_atom_put_in_its_element_eV": 1.37, "the_same_with_no_atom_moved_eV": 1.68, "element_as": "ferromagnetic fcc Ni (space group Fm-3m)", "change_of_net_moment_muB": 0.0}, "ground_state": {"method": "r²SCAN", "program": "dft", "energy_above_hull_meV_per_atom": 0, "magnetic_order": "none"}, "notes_on_the_results": {"notes": ["Relaxing moves the nearest atoms: 4 Si by 0.17 Å inwards; 4 Ni by 0.04 Å outwards.", "A learned potential (PET-OMat) gave DFT its first guess, and found no other low minimum by pushing the atoms around this vacancy."]}, "run_times": {"this_property": ["The learned potential PET-OMat, relaxations of a supercell with a vacancy (59 atoms, 1 defect position): 29 s on 16 vCPUs (AMD EPYC).", "r²SCAN relaxation in a fixed cell, 2 runs (3×3×3 k-mesh, 4 steps): 32 s (60 atoms) and 37 s (59 atoms) on 16 vCPUs (AMD EPYC).", "r²SCAN single point, 5 runs: from 20 s (5 atoms, 2,160 k-points) to 1.7 min (59 atoms, 180 k-points) on 16 vCPUs (AMD EPYC), summing to 4.9 min.", "r²SCAN single point (5 atoms, 324 k-points): 7 s on 4 vCPUs (AMD EPYC).", "Together these used 1.8 vCPU-hours.", "Its runs, timed or not, include those on the perfect crystal, but not any shared ones behind its element's energy."]}}